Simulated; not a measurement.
{"formula": "La2CSe", "space_group": "R-3m", "property": "electric field gradients and quadrupole couplings", "method": {"name": "r²SCAN", "program": "dft", "known_error": "In our tests on 74 crystals, 83 quadrupole couplings of various elements lay typically 10% from the measured ones, and within 25% four times in five, though small ones can be far off."}, "notes": ["The gradients are for atoms at rest. Vzz is the tensor's principal value of largest size. A coupling is the size of eQVzz/h, for the isotope's tabulated quadrupole moment Q (Stone, IAEA, INDC(NDS)-0833, 2021)."], "caution": "Some of these results are doubtful; see the notes after them.", "structure": {"cell": {"a": 4.043, "c": 21.095}, "sites": [["La", "6c", 0, 0, 0.2642], ["C", "3a", 0, 0, 0], ["Se", "3b", 0, 0, 0.5]], "relaxed_in": "r²SCAN", "starting_structure": "a calculated one from the Alexandria database"}, "values": {"sites": {"La": {"Vzz_1e21_V_per_m2": 0.51, "asymmetry": 0.0, "Vzz_axis": "along c", "isotope": "139La", "quadrupole_coupling_size_MHz": 2.55, "highest_NQR_line_MHz": 0.547}, "C": {"Vzz_1e21_V_per_m2": 0.4, "asymmetry": 0.0}, "Se": {"Vzz_1e21_V_per_m2": 1.53, "asymmetry": 0.0}}}, "ground_state": {"method": "r²SCAN", "program": "dft", "energy_above_hull_meV_per_atom": 57, "magnetic_order": "none"}, "notes_on_the_results": {"notes": ["At C and Se, a coarser mesh of k-points may change the gradient by up to a quarter, or by 0.04 × 10²¹ V/m² where it is small.", "The remaining notes are on the crystal's structure and ground state.", "The ground state's bands, in r²SCAN, touch or overlap only slightly, and that functional can close a real gap."]}, "run_times": {"this_property": ["r²SCAN single point with electric field gradients (4 atoms, 10,976 k-points): 20 s on 16 vCPUs (AMD EPYC).", "r²SCAN single point with electric field gradients (4 atoms, 4,000 k-points): 26 s on 4 vCPUs (AMD EPYC).", "Together these used 7.1 vCPU-minutes."]}}